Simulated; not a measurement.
{"material": "amorphous SiO₂/largely crystalline HfO₂ with an oxide layer of 75% Zr and 25% Pr", "family": "dipole layers between amorphous silica and largely crystalline hafnia", "design": {"dopant": "Pr", "codopant": "Zr", "share": 75}, "added_cations_1e14_per_cm2": {"Pr": 1.81, "Zr": 5.44}, "method": "Learned potentials made this structure. NEP89 quenched the two films, and PET-MAD relaxed them, and then, with every mass set to 25 u, melted the middle of the stack at 5000 K, held it at 3200 K for 4.5 ps, cooled it to 1400 K in 9 ps and then to 100 K, and relaxed it. r²SCAN in our DFT code at 500 eV (PAW, Γ point, dipole correction) then relaxed it for up to 12 steps, towards 0.12 eV/Å. Atoms tagged 0 stayed where the potentials put them, and those tagged 2 moved as one body. The undoped stacks' and crystalline oxides' values were calculated beforehand in our DFT code, with the same PAW files. A threshold shift is the vacuum step of a blank, which is the same stack with a layer of HfO₂, less this stack's. The learned potential is poor for open 4f shells, so it melted La in place of Pr, and only the DFT relaxation tells the two apart. There Pr is trivalent, with its 4f electrons held in the core, so their levels are left out of the gap.", "check_against_measurements": "This method missed its check: for six elements, differences between mean shifts were 0.32 V off, where 0.25 was allowed and predicting no change gives 0.44. That supports a large change's direction, and not its size. The other quantities are unchecked. No measured shift was compared for Pr. No measured shift was compared for Zr.", "limits": "There is no silicon channel, gate metal or fixed charge, and the layer was put at the interface by hand. The potentials have no explicit long-range electrostatics. PET-MAD's energies favour large dipoles more than r²SCAN's do, so it probably exaggerates differences between layers. The slab's free faces can set its gap. The melt's height is fixed by an assumed volume for each oxide, which the added thickness mostly repeats.", "note": "This is one small glass. Its step scatters from glass to glass by 0.6 to 1.2 V, depending on the layer, so only the mean of many is a prediction. A state's shares are as our DFT code divides it among the atoms, and another division would give other shares.", "caution": "Some of these results are doubtful; see the notes after them.", "zero_of_the_shifts": "The blank only adds HfO₂ to HfO₂, which should shift nothing, yet its vacuum step lies 0.26 ± 0.05 V from that of the stack with no layer, for an unknown cause. So the zero of these shifts is unsure by about that much, and those from the blank were mostly more negative than the measured ones.", "threshold_shift_of_all_cells_V": {"mean": -0.261, "standard_error": 0.068, "cells": 128, "mean_from_the_stack_with_no_layer": 0.004}, "r2SCAN": {"vacuum_step_hafnia_less_silica_eV": -2.448, "slab_gap_eV": 3.518, "highest_filled_state_shares": {"Si": 0.02, "O": 0.94, "Hf": 0.0, "Pr": 0.03, "Zr": 0.01}, "lowest_empty_state_shares": {"Si": 0.0, "O": 0.4, "Hf": 0.6, "Pr": 0.0, "Zr": 0.0}, "threshold_shift_V": 1.207, "largest_force_left_eV_per_angstrom": 0.106, "dopants": {"Pr": {"effective_coordination_number": 5.91, "oxygen_bond_angstrom": 2.402, "share_of_its_oxygens_on_Si": 0.62, "share_of_its_oxygens_on_Hf": 0.38}, "Zr": {"effective_coordination_number": 5.02, "oxygen_bond_angstrom": 2.06, "share_of_its_oxygens_on_Si": 0.57, "share_of_its_oxygens_on_Hf": 0.24}}, "Si_O_Si_bridges": 38, "oxygens_on_one_Si": 20, "O_O_bonds": 0}, "structure_from_the_learned_potentials": {"cell_angstrom": [10.5, 10.5, 29.0], "elements": "Si Si O O O O Si Si O Si Si Si O O Si O O O O O Si Si Si O Si Si O O Si Si O Si O O O O O Si Si O O O O O O O O O O O Si O Si O O O Si O O O Si O O O O O O O O Si Si O O O O O Hf Hf Hf O O O Hf O O O O O Hf O Hf O Hf O O O O Hf O O Hf O Hf Hf Hf O O Hf Hf O Hf O O O O O Hf O O O O O Hf Hf Hf O Hf O Hf O O O O O O Hf O O O O O Hf O Hf O O Pr Zr Zr O Zr O O O O O O O O Pr Zr O O Zr O Zr O", "tags": "11101110100010000010101010011111000100001110011001001010010111100110010111211111121212222121212112221222111211222212111221212112221111222222112111111111111111111111111", "positions_angstrom": [[1.411, 3.061, 12.432], [8.078, 1.111, 9.165], [1.915, 5.694, 9.528], [2.651, 1.291, 7.182], [5.869, 8.624, 11.692], [2.012, 2.385, 16.202], [4.512, 7.859, 12.063], [8.625, 1.405, 6.073], [4.756, 6.289, 12.43], [2.862, 2.906, 7.113], [1.826, 6.92, 8.466], [10.411, 3.842, 6.023], [4.057, 8.737, 13.394], [6.499, 3.457, 7.346], [7.624, 4.631, 7.39], [4.256, 3.054, 6.192], [7.015, 5.874, 6.566], [8.949, 10.359, 5.65], [8.133, 9.497, 12.409], [7.37, 8.236, 5.525], [0.906, 1.133, 16.308], [3.783, 0.12, 7.22], [2.56, 4.268, 9.933], [3.461, 9.398, 6.189], [7.427, 8.208, 11.678], [7.291, 8.768, 8.731], [8.755, 1.414, 7.716], [8.296, 4.43, 13.939], [9.346, 4.382, 12.681], [7.52, 4.011, 10.245], [10.275, 2.956, 12.794], [4.94, 4.708, 12.0], [2.096, 7.242, 5.32], [6.136, 8.044, 7.841], [7.091, 1.838, 5.587], [0.569, 5.762, 15.497], [9.135, 4.276, 6.936], [0.604, 6.722, 5.807], [6.324, 7.329, 6.377], [3.176, 3.6, 8.571], [2.096, 1.713, 13.055], [7.646, 6.83, 12.458], [7.345, 2.45, 9.778], [7.843, 4.937, 8.954], [9.776, 2.42, 5.441], [7.749, 8.051, 10.096], [1.608, 8.365, 9.149], [1.421, 3.504, 6.606], [3.222, 7.095, 7.642], [8.81, 4.206, 11.195], [3.409, 7.758, 6.164], [8.639, 8.682, 7.772], [4.903, 5.033, 16.398], [4.869, 7.239, 5.656], [3.548, 8.119, 10.795], [10.0, 7.893, 5.542], [8.78, 8.806, 6.123], [2.136, 10.286, 10.894], [7.026, 10.352, 8.979], [6.278, 4.51, 11.124], [0.268, 6.644, 14.174], [4.95, 3.649, 13.26], [1.502, 3.369, 10.831], [5.224, 0.85, 6.996], [3.758, 9.966, 8.681], [3.585, 5.96, 16.637], [3.769, 4.419, 10.956], [0.204, 5.249, 5.186], [0.657, 6.54, 7.424], [2.784, 9.277, 9.857], [5.748, 2.313, 6.474], [9.179, 0.753, 10.3], [1.534, 7.834, 18.109], [4.634, 3.508, 15.881], [8.056, 2.53, 23.808], [9.156, 9.305, 19.63], [7.583, 6.027, 18.165], [4.898, 4.294, 19.699], [5.176, 7.739, 19.727], [5.826, 4.848, 17.82], [1.642, 10.249, 15.865], [2.806, 6.034, 23.802], [0.139, 7.866, 19.699], [10.498, 2.533, 23.751], [10.353, 5.61, 12.925], [8.058, 6.028, 23.803], [2.799, 9.534, 23.806], [10.451, 7.785, 21.794], [9.202, 7.782, 23.381], [6.542, 7.809, 18.206], [6.616, 9.53, 22.281], [3.395, 4.129, 18.331], [9.203, 0.779, 23.383], [6.359, 5.926, 20.134], [7.729, 4.276, 21.991], [3.846, 2.418, 19.996], [1.112, 9.636, 20.168], [3.95, 0.781, 23.381], [5.202, 0.78, 21.796], [7.731, 0.777, 21.995], [2.363, 2.475, 18.533], [5.202, 7.779, 21.794], [3.95, 7.783, 23.378], [3.952, 4.282, 23.383], [10.199, 0.749, 19.691], [6.334, 9.546, 20.18], [9.22, 6.372, 19.336], [1.366, 6.035, 22.275], [7.631, 9.623, 18.335], [3.81, 6.26, 19.5], [6.616, 6.029, 22.28], [7.73, 7.781, 21.993], [5.202, 4.28, 21.798], [10.453, 0.781, 21.795], [3.902, 9.25, 19.306], [10.499, 6.034, 23.748], [2.29, 5.861, 18.138], [8.646, 9.094, 16.742], [6.247, 0.7, 18.177], [2.48, 7.785, 21.987], [2.481, 0.784, 21.99], [1.12, 5.994, 20.11], [6.615, 2.527, 22.281], [7.581, 2.384, 18.347], [1.363, 9.534, 22.276], [1.1, 2.499, 20.12], [4.858, 0.634, 19.624], [10.494, 9.534, 23.75], [1.366, 2.533, 22.278], [2.805, 2.534, 23.807], [6.338, 2.747, 19.945], [7.515, 1.97, 12.985], [6.77, 8.33, 14.685], [9.109, 2.513, 19.95], [5.241, 9.53, 23.748], [9.203, 4.278, 23.378], [5.247, 2.53, 23.755], [5.248, 6.034, 23.754], [8.051, 9.53, 23.814], [2.481, 4.283, 21.991], [0.854, 4.257, 18.099], [10.105, 4.319, 19.694], [10.452, 4.279, 21.793], [2.69, 9.545, 17.556], [8.23, 5.982, 16.345], [2.146, 4.109, 13.435], [9.73, 4.006, 16.014], [7.452, 6.398, 14.446], [8.599, 9.432, 14.813], [10.01, 1.652, 15.817], [5.214, 9.645, 14.827], [4.194, 9.118, 16.42], [5.781, 5.724, 15.256], [4.6, 1.154, 14.488], [7.393, 2.784, 16.321], [0.917, 0.888, 17.994], [3.482, 0.852, 18.069], [10.037, 10.491, 13.688], [1.356, 7.674, 13.68], [1.793, 9.773, 13.1], [6.438, 2.283, 14.636], [9.352, 7.524, 14.456], [8.772, 0.828, 18.22], [3.295, 2.828, 14.478], [8.582, 4.194, 18.268], [8.957, 0.899, 12.261], [6.966, 0.308, 15.027]]}, "structure_after_r2SCAN": {"cell_angstrom": [10.5, 10.5, 29.0], "elements": "Si Si O O O O Si Si O Si Si Si O O Si O O O O O Si Si Si O Si Si O O Si Si O Si O O O O O Si Si O O O O O O O O O O O Si O Si O O O Si O O O Si O O O O O O O O Si Si O O O O O Hf Hf Hf O O O Hf O O O O O Hf O Hf O Hf O O O O Hf O O Hf O Hf Hf Hf O O Hf Hf O Hf O O O O O Hf O O O O O Hf Hf Hf O Hf O Hf O O O O O O Hf O O O O O Hf O Hf O O Pr Zr Zr O Zr O O O O O O O O Pr Zr O O Zr O Zr O", "tags": "11101110100010000010101010011111000100001110011001001010010111100110010111211111121212222121212112221222111211222212111221212112221111222222112111111111111111111111111", "positions_angstrom": [[1.622, 3.058, 12.416], [8.084, 1.098, 9.15], [1.94, 5.711, 9.542], [2.651, 1.291, 7.182], [5.993, 8.691, 11.709], [2.361, 2.492, 16.108], [4.62, 7.932, 12.058], [8.625, 1.405, 6.073], [4.869, 6.36, 12.38], [2.862, 2.906, 7.113], [1.826, 6.92, 8.466], [10.411, 3.842, 6.023], [4.224, 8.782, 13.422], [6.499, 3.457, 7.346], [7.624, 4.631, 7.39], [4.256, 3.054, 6.192], [7.015, 5.874, 6.566], [8.949, 10.359, 5.65], [8.293, 9.542, 12.354], [7.37, 8.236, 5.525], [1.256, 1.242, 16.143], [3.783, 0.12, 7.22], [2.654, 4.316, 9.921], [3.461, 9.398, 6.189], [7.549, 8.268, 11.637], [7.291, 8.768, 8.731], [8.755, 1.414, 7.716], [8.577, 4.445, 13.849], [9.571, 4.349, 12.559], [7.611, 3.987, 10.232], [10.484, 2.928, 12.741], [5.067, 4.792, 11.939], [2.096, 7.242, 5.32], [6.136, 8.044, 7.841], [7.091, 1.838, 5.587], [0.869, 5.848, 15.286], [9.135, 4.276, 6.936], [0.604, 6.722, 5.807], [6.324, 7.329, 6.377], [3.176, 3.6, 8.571], [2.354, 1.728, 13.012], [7.816, 6.867, 12.355], [7.366, 2.433, 9.785], [7.843, 4.937, 8.954], [9.776, 2.42, 5.441], [7.805, 8.055, 10.064], [1.623, 8.355, 9.174], [1.421, 3.504, 6.606], [3.222, 7.095, 7.642], [8.968, 4.098, 11.109], [3.409, 7.758, 6.164], [8.639, 8.682, 7.772], [5.238, 5.012, 16.223], [4.869, 7.239, 5.656], [3.607, 8.258, 10.848], [10.0, 7.893, 5.542], [8.78, 8.806, 6.123], [2.094, 10.356, 10.835], [7.026, 10.352, 8.979], [6.449, 4.568, 11.155], [0.538, 6.662, 13.93], [5.097, 3.714, 13.172], [1.671, 3.37, 10.828], [5.224, 0.85, 6.996], [3.758, 9.966, 8.681], [3.917, 5.948, 16.388], [3.924, 4.52, 10.861], [0.204, 5.249, 5.186], [0.657, 6.54, 7.424], [2.773, 9.316, 9.847], [5.748, 2.313, 6.474], [9.245, 0.727, 10.215], [1.87, 7.942, 17.907], [4.985, 3.455, 15.806], [8.428, 2.668, 23.602], [9.517, 9.423, 19.443], [7.922, 6.14, 18.001], [5.238, 4.434, 19.512], [5.528, 7.884, 19.52], [6.165, 4.93, 17.646], [2.002, 10.366, 15.692], [3.178, 6.172, 23.596], [0.492, 7.979, 19.492], [10.87, 2.671, 23.545], [10.573, 5.59, 12.724], [8.43, 6.166, 23.597], [3.171, 9.672, 23.599], [10.823, 7.923, 21.588], [9.574, 7.92, 23.175], [6.905, 7.934, 18.016], [6.987, 9.668, 22.074], [3.707, 4.274, 18.206], [9.575, 0.917, 23.177], [6.711, 6.066, 19.943], [8.101, 4.414, 21.785], [4.218, 2.549, 19.807], [1.485, 9.755, 19.956], [4.322, 0.919, 23.175], [5.574, 0.918, 21.59], [8.103, 0.915, 21.789], [2.728, 2.593, 18.342], [5.574, 7.917, 21.588], [4.322, 7.921, 23.172], [4.324, 4.42, 23.176], [10.551, 0.863, 19.498], [6.711, 9.68, 19.981], [9.576, 6.492, 19.156], [1.738, 6.173, 22.069], [8.003, 9.746, 18.132], [4.176, 6.43, 19.228], [6.988, 6.167, 22.074], [8.102, 7.919, 21.787], [5.574, 4.418, 21.592], [10.825, 0.919, 21.589], [4.245, 9.398, 19.185], [10.87, 6.172, 23.542], [2.621, 5.979, 17.874], [9.065, 9.138, 16.606], [6.609, 0.832, 17.998], [2.852, 7.923, 21.78], [2.853, 0.922, 21.783], [1.488, 6.117, 19.91], [6.987, 2.665, 22.075], [7.942, 2.502, 18.202], [1.735, 9.672, 22.07], [1.463, 2.633, 19.922], [5.225, 0.768, 19.432], [10.866, 9.672, 23.544], [1.738, 2.671, 22.072], [3.176, 2.672, 23.6], [6.699, 2.885, 19.785], [7.761, 1.977, 12.918], [7.04, 8.337, 14.623], [9.478, 2.633, 19.77], [5.612, 9.668, 23.542], [9.575, 4.416, 23.172], [5.618, 2.668, 23.548], [5.62, 6.172, 23.548], [8.423, 9.668, 23.607], [2.852, 4.421, 21.785], [1.18, 4.386, 17.875], [10.476, 4.451, 19.489], [10.824, 4.417, 21.586], [2.991, 9.68, 17.455], [8.551, 6.076, 16.194], [2.344, 4.116, 13.405], [10.036, 4.105, 15.88], [7.741, 6.414, 14.306], [8.885, 9.43, 14.673], [10.376, 1.777, 15.638], [5.494, 9.673, 14.758], [4.505, 9.166, 16.378], [6.104, 5.644, 15.049], [4.901, 1.163, 14.379], [7.754, 2.878, 16.202], [1.279, 0.962, 17.821], [3.847, 0.973, 17.903], [10.292, 10.475, 13.569], [1.616, 7.64, 13.341], [2.031, 9.809, 13.035], [6.739, 2.284, 14.591], [9.638, 7.558, 14.241], [9.136, 0.946, 18.036], [3.6, 2.854, 14.352], [8.937, 4.315, 18.103], [9.192, 0.922, 12.16], [7.264, 0.33, 15.018]]}, "notes_on_the_results": {"known_limit": "Where our DFT code holds a lanthanide's 4f shell in the core, it uses pslibrary's PAW files with an added f projector. That projector was set by agreement with VASP, so a repeat in VASP isn't wholly independent. "}, "run_times": ["melt and quench of 2 cells with the learned potential PET-MAD, 64 runs (167 atoms): 2,138 to 7,939 s each on 4 vCPUs (AMD EPYC, Intel Xeon).", "r²SCAN relaxation in our DFT code, 128 runs (167 atoms): 136 to 1,283 s each on 16 vCPUs (AMD EPYC, Intel Xeon).", "HSE06 single point in our DFT code, 4 runs (167 atoms): 531 to 1,352 s each on 16 vCPUs (AMD EPYC, Intel Xeon)."]}